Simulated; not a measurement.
{"formula": "K2Bi2SeS3", "space_group": "P1", "property": "orbital make-up of the electronic states", "method": {"name": "r²SCAN+rVV10, with Löwdin's projections of the states", "program": "our DFT code", "known_error": "In our tests on 61 crystals, our DFT code and VASP agreed within 0.05 eV on a centre and 1 point on a share nine times in ten, but another choice of orbitals often changes a share by 10 to 60% of itself, and typically moves a centre by 0.1 eV, or by 0.3 for an early metal's d and 0.7 for a metal's p."}, "notes": ["Our DFT code projects the states on free atoms' orbitals, made orthogonal by Löwdin's method, and our own script averages over energy, so counts and shares are approximate.", "A shell's centre is the mean energy of the middle 80% of its filled states, over all its element's atoms, and its marks are the means around their 10% and 90% points. Its count includes its share of the bonds, so a formally empty shell has one too.", "Energies are from the valence-band top, and states are counted down to −17 eV. A shell may have gaps between its marks, so its centre is a mean and needn't be a level. Weight in a distant band can pull a mark far out, and the centre too.", "The shares of the highest filled and the lowest empty state are means over any states that are degenerate with them. Those within 0.3 eV can differ, since a flatter band nearby can outweigh that state.", "The rest of the states lies in shells that aren't named, such as most elements' outer s, or in no orbital, as between the atoms. Most metals' empty p shells aren't projected on, so their neighbours' counts and shares take in part of that weight.", "These states are calculated without spin–orbit coupling, which would split Bi 6p and Se 4p.", "The remaining notes are on the crystal's structure and ground state.", "Without spin–orbit coupling, the gap in r²SCAN+rVV10 of a compound of Pb, Bi or Po can be far wider than the real one, as it is in PbTe and Bi₂Te₃.", "With spin–orbit coupling a gap in r²SCAN+rVV10 is usually too narrow, so it needn't be nearer the real one than the gap without."], "structure": {"cell": {"a": 6.197, "b": 6.336, "c": 7.205, "alpha": 112.38, "beta": 111.41, "gamma": 91.6}, "sites": [["K", "1a", 0, 0, 0], ["K", "1a", 0.2658, 0.7408, 0.5107], ["Bi", "1a", 0.5369, 0.452, 0.9985], ["Bi", "1a", 0.7171, 0.2759, 0.4916], ["Se", "1a", 0.9629, 0.4887, 0.9726], ["S", "1a", 0.3214, 0.2494, 0.5295], ["S", "1a", 0.51, 0.0611, 0.0226], ["S", "1a", 0.7448, 0.6676, 0.4662]], "relaxed_in": "r²SCAN+rVV10", "starting_structure": "a calculated one from the Open Quantum Materials Database"}, "values": {"filled_shells": {"K 3p": {"electrons_per_atom": 6.0, "centre_eV": -12.6, "lower_mark_eV": -12.8, "upper_mark_eV": -12.2}, "Bi 6s": {"electrons_per_atom": 1.9, "centre_eV": -9.95, "lower_mark_eV": -13.3, "upper_mark_eV": -4.2}, "Bi 6p": {"electrons_per_atom": 2.3, "centre_eV": null, "lower_mark_eV": null, "upper_mark_eV": -1.5}, "Se 4p": {"electrons_per_atom": 4.8, "centre_eV": -1.32, "lower_mark_eV": -3.6, "upper_mark_eV": -0.3}, "S 3p": {"electrons_per_atom": 4.9, "centre_eV": -1.57, "lower_mark_eV": -3.8, "upper_mark_eV": -0.4}}, "shares_within_0.3_eV_of_the_valence_band_top_percent": {"S 3p": 54, "Se 4p": 31, "Bi 6s": 8, "Bi 6p": 4, "the rest": 2}, "shares_within_0.3_eV_of_the_conduction_band_bottom_percent": {"Bi 6p": 66, "S 3p": 11, "Se 4p": 7, "Bi 6s": 3, "the rest": 13}, "shares_of_the_highest_filled_state_percent": {"S 3p": 53, "Se 4p": 28, "Bi 6s": 14, "Bi 6p": 2, "the rest": 2}, "shares_of_the_lowest_empty_state_percent": {"Bi 6p": 69, "Se 4p": 8, "S 3p": 7, "Bi 6s": 3, "the rest": 13}}, "ground_state": {"method": "r²SCAN+rVV10", "program": "our DFT code", "energy_above_hull_meV_per_atom": 57, "magnetic_order": "none"}, "notes_on_the_results": {"notes": ["Part of Bi 6p lies far down, among the s bands, which pull its lower mark down to −10.6 eV, and can pull its centre too, which comes out at −3.43 eV, so neither is given as a value.", "The highest energy at which K 3p holds most of the states is −12.19 eV, with no empty range between that and the next filled states."]}, "run_times": {"this_property": ["Our DFT code, r²SCAN+rVV10 single point with density of states (8 atoms, 100 k-points, 900-point k-mesh for the density of states): 99 s on 16 vCPUs (Intel Xeon)."]}}